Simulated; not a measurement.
{"formula": "Sr2InRh3O8", "space_group": "R3m", "property": "phonon spectrum", "method": {"name": "harmonic phonons by finite displacements in r²SCAN", "program": "The DFT code for the forces and phonopy 4.13 for the interpolation, with our own scripts for the force constants and sums", "known_error": "In our tests of r²SCAN on insulators without moments, the highest optical frequency at Γ, without any longitudinal shift, was typically 1.3% from the measured one (91 crystals) and the entropy at 298 K 1.2% (62), with nine in ten within about 6 and 4%, but one soft polar mode was 30% too low."}, "notes": ["The force constants are from frozen waves at 4 distinct wavevectors, on a superlattice that is at least 12 Å across.", "The LO–TO splitting is from Born charges and ε∞ found by perturbation theory with r²SCAN.", "The optical frequencies at Γ are without the shift of the longitudinal modes.", "The sums over the modes are given whether or not the crystal survives to each temperature, and leave out anharmonicity and thermal expansion.", "An instability between the calculated wavevectors could be missed, as could a weak one to a uniform strain.", "The Debye temperature is that of a Debye spectrum with the same mean frequency, and can lie far from the usual one, which rests on the sound waves.", "Wavevectors q are in the reciprocal axes of the conventional cell.", "The remaining notes are on the crystal's structure and ground state.", "The gap of an oxide of Zn, Cd, In or tetravalent Sn in r²SCAN is often half the real one."], "caution": "Some of these results are doubtful; see the notes after them.", "structure": {"cell": {"a": 6.311, "c": 17.296}, "sites": [["Sr", "3a", 0, 0, 0], ["Sr", "3a", 0, 0, 0.3423], ["In", "3a", 0, 0, 0.5177], ["Rh", "9b", 0.1642, 0.8358, 0.8264], ["O", "3a", 0, 0, 0.2114], ["O", "3a", 0, 0, 0.7716], ["O", "9b", 0.1663, 0.8337, 0.1006], ["O", "9b", 0.1799, 0.8201, 0.559]], "relaxed_in": "r²SCAN", "starting_structure": "a calculated one from the Alexandria database"}, "values": {"has_imaginary_modes": null, "highest_frequency_cm-1": 622, "optical_frequencies_at_gamma_cm-1": [88, 88, 128, 132, 132, 147, 165, 165, 179, 179, 183, 214, 290, 290, 329, 356, 356, 392, 403, 403, 423, 423, 432, 441, 444, 451, 451, 477, 480, 480, 491, 491, 526, 526, 536, 556, 556, 586, 611], "highest_longitudinal_frequency_at_gamma_cm-1": 622, "frequencies_at_zone_boundary_cm-1": {"q = (0, 0, 3/2)": [10, 10, 77, 77, 112, 132, 143, 143, 165, 168, 168, 176, 176, 183, 221, 288, 288, 326, 348, 348, 390, 399, 399, 431, 431, 434, 446, 450, 450, 464, 472, 472, 493, 497, 497, 526, 526, 558, 558, 567, 588, 618], "q = (0, 1/2, 1)": [44, 69, 88, 100, 112, 124, 138, 144, 150, 155, 164, 186, 195, 217, 225, 226, 239, 304, 361, 364, 393, 398, 405, 416, 424, 433, 442, 450, 451, 459, 474, 476, 494, 497, 523, 534, 541, 550, 557, 579, 585, 601], "q = (1/2, 0, 1/2)": [53, 58, 86, 94, 105, 131, 136, 138, 143, 158, 170, 174, 202, 210, 223, 227, 239, 308, 359, 372, 391, 404, 404, 415, 425, 427, 440, 444, 450, 457, 473, 483, 498, 498, 517, 536, 541, 552, 559, 582, 593, 606]}, "dispersion_cm-1": {"(ζ, 0, 0)": {"ζ = 0": [0, 0, 0, 88, 95, 128, 132, 134, 147, 165, 174, 179, 180, 183, 214, 290, 293, 329, 356, 356, 392, 403, 409, 423, 432, 435, 441, 444, 451, 451, 477, 480, 486, 491, 508, 527, 536, 544, 556, 586, 601, 611], "ζ = 3/4*": [42, 70, 81, 83, 111, 120, 136, 137, 149, 160, 170, 173, 185, 197, 216, 271, 274, 313, 353, 358, 391, 403, 406, 414, 421, 436, 446, 449, 451, 458, 480, 482, 491, 492, 510, 534, 536, 553, 555, 574, 589, 610], "ζ = 3/2": [44, 69, 88, 100, 112, 124, 138, 144, 150, 155, 164, 186, 195, 217, 225, 226, 239, 304, 361, 364, 393, 398, 405, 416, 424, 433, 442, 450, 451, 459, 474, 476, 494, 497, 523, 534, 541, 550, 557, 579, 585, 601]}, "(ζ, ζ, 0)": {"ζ = 0": [0, 0, 0, 88, 95, 128, 132, 134, 147, 165, 174, 179, 180, 183, 214, 290, 293, 329, 356, 356, 392, 403, 409, 423, 432, 435, 441, 444, 451, 451, 477, 480, 486, 491, 508, 527, 536, 544, 556, 586, 601, 611], "ζ = 1/3*": [42, 67, 86, 104, 113, 126, 141, 149, 155, 162, 163, 169, 196, 203, 213, 232, 271, 276, 360, 376, 391, 395, 404, 419, 422, 429, 437, 450, 455, 455, 479, 483, 493, 505, 515, 522, 547, 552, 561, 583, 585, 600], "ζ = 1/2": [44, 69, 88, 100, 112, 124, 138, 144, 150, 155, 164, 186, 195, 217, 225, 226, 239, 304, 361, 364, 393, 398, 405, 416, 424, 433, 442, 450, 451, 459, 474, 476, 494, 497, 523, 534, 541, 550, 557, 579, 585, 601]}, "(0, 0, ζ)": {"ζ = 0": [0, 0, 0, 88, 88, 130, 132, 132, 161, 165, 165, 179, 179, 183, 245, 290, 290, 331, 356, 356, 392, 403, 403, 423, 423, 435, 444, 447, 451, 451, 480, 480, 491, 491, 497, 527, 527, 556, 556, 564, 595, 622], "ζ = 3/4*": [6, 6, 77, 83, 83, 127, 137, 137, 166, 167, 167, 177, 177, 183, 234, 289, 289, 328, 352, 352, 391, 401, 401, 427, 427, 434, 445, 451, 451, 456, 475, 475, 495, 495, 495, 526, 526, 557, 557, 565, 591, 621], "ζ = 3/2": [10, 10, 77, 77, 112, 132, 143, 143, 165, 168, 168, 176, 176, 183, 221, 288, 288, 326, 348, 348, 390, 399, 399, 431, 431, 434, 446, 450, 450, 464, 472, 472, 493, 497, 497, 526, 526, 558, 558, 567, 588, 618]}}, "density_of_states": {"bin_width_cm-1": 40, "percent_of_modes": [1, 4, 7, 11, 9, 5, 3, 3, 3, 5, 12, 12, 9, 9, 5, 2]}, "mean_frequency_cm-1": 340, "mean_frequency_by_element_cm-1": {"Sr": 135, "In": 170, "Rh": 245, "O": 448}, "debye_temperature_of_the_mean_frequency_K": 652, "widest_gap_cm-1": 17, "branch_groups": [{"branches": 18, "range_cm-1": [0, 331], "kinetic_energy_percent": {"Rh": 39, "Sr": 33, "In": 16, "O": 13}}, {"branches": 2, "range_cm-1": [348, 376], "kinetic_energy_percent": {"O": 95}}, {"branches": 10, "range_cm-1": [390, 465], "kinetic_energy_percent": {"O": 87, "Rh": 12}}, {"branches": 12, "range_cm-1": [472, 622], "kinetic_energy_percent": {"O": 93}}], "zero_point_energy_meV_per_atom": 63.2, "vibrational_free_energy_meV_per_atom": {"50 K": 63, "100 K": 61, "200 K": 51, "298 K": 34, "600 K": -56, "1000 K": -231}, "vibrational_entropy_J_per_K_mol_atoms": {"50 K": 1.8, "100 K": 5.6, "200 K": 13.5, "298 K": 20.5, "600 K": 35.7, "1000 K": 47.9}, "isochoric_heat_capacity_J_per_K_mol_atoms": {"50 K": 3.3, "100 K": 7.9, "200 K": 15.4, "298 K": 19.5, "600 K": 23.3, "1000 K": 24.3}, "isochoric_specific_heat_at_298_K_J_per_g_K": 0.375, "mean_on_site_force_constant_N_per_m": {"Sr": 124, "In": 266, "Rh": 466, "O": 201}, "rms_displacement_along_one_axis_at_298_K_Å": null, "rms_displacement_along_one_axis_at_0_K_Å": null, "rms_displacement_by_axis_at_298_K_Å": null}, "ground_state": {"method": "r²SCAN", "program": "dft", "energy_above_hull_meV_per_atom": 92, "magnetic_order": "none"}, "notes_on_the_results": {"notes": ["No mode is imaginary at the wavevectors that were calculated. Between them the interpolation dips to 8i cm⁻¹ in a few modes, which is probably its own error. Calculated directly at q = (1/8, 1/8, 0), where it gave 5i, the lowest mode is 16 cm⁻¹.", "The mode of 10 cm⁻¹ at q = (0, 0, 3/2) is within the calculation's noise of zero, and so might be imaginary.", "The zone's boundary is listed only where a wave doubles the cell. The softest mode there has 44% of its kinetic energy on Rh, 31% on Sr and 18% on O, and moves the atoms mostly perpendicular to c. Sr moves furthest.", "The displacements are unsettled and may be far off, and the sums at 50 to 200 K are less sure than the rest, since they rest on the longest waves, which the interpolation makes too soft.", "The dispersion's lines are in the reciprocal axes of the conventional cell, and run from Γ up to the wave that doubles the primitive cell. A point with * is interpolated, which is least sure for the lowest branches, and can make a real mode imaginary. At ζ = 0 the longitudinal modes have their shift for that direction. Here the interpolation may well make the lowest modes too soft."]}, "run_times": {"this_property": ["r²SCAN single point (14 atoms, 128 k-points): 22 s on 4 vCPUs (Intel Xeon).", "r²SCAN single point, 104 runs: from 6 s (14 atoms, 128 k-points) to 4.2 min (112 atoms, 16 k-points) on 16 vCPUs, summing to 84 min.", "r²SCAN DFPT permittivity and Born charges with their ground state (14 atoms, 108 k-points, further k-points of its own for the field's response): 38 s on 16 vCPUs (Intel Xeon).", "phonopy, phonon spectrum and thermal properties from given force constants (14 atoms): 4 s on 4 vCPUs (AMD EPYC).", "phonopy, phonon density of states from given force constants (14 atoms): 2 s on 4 vCPUs (AMD EPYC).", "phonopy, phonon dispersion from given force constants (14 atoms): 2 s on 4 vCPUs (AMD EPYC).", "Together these used 23 vCPU-hours."]}}